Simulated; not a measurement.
{"series": "Scattering at the faces of NiAl (CsCl type), with one adsorbed Cl in the cell", "what_changes": "the face", "about": "These values are gathered from the members' own records, and the series may have further members that aren't given here. A pair of members is compared in the methods that have both. The methods disagree on it if two put it in opposite orders, each by more than any stated margin, and it's otherwise too close to tell if one is within that margin. Signs are counted likewise. A percentage is null where the mean size is within the margin. Agreement between methods doesn't show that they're right.", "quantities": [{"quantity": "the defect's cross-section, in Å²", "methods_and_checks": ["Plane-wave PAW DFT in the DFT code gave the probabilities with which the face reflects each Bloch state at the Fermi level of a half-infinite crystal into each other one. Boltzmann's equation then gave what that costs a current along the face, with the crystal's own band velocities and one mean free path for all states. Nothing is fitted. Structures were relaxed in r²SCAN (with rVV10 under a sheet), in cells about 1 nm wide, but for steps and ordered layers. A learned potential first relaxed any defects and roughness, and annealed or melted any cover that was laid at random, which may have ordered. All methods share those structures. Faces and their endings were chosen by their geometry, and not by their energies. drift_lost is 0 for a face that keeps every electron's velocity along it, and 1 for a diffuse one, and it passes 1 where electrons are turned back. One minus it is the specularity that gives a thick film the same resistivity under Fuchs' boundary condition on this crystal's own Fermi surface. That isn't the one that the free-electron formula would fit, nor the share that keeps its wavevector. The added resistivity times the thickness is for one such face on a film that is much thicker than the mean free path, and doesn't depend on that path. Both are means over the current's directions in the face, unless one is named. A point defect's cross-section is the rise in drift_lost over the flat bare face's, times the area for each defect. The atoms are frozen. Left out are roughness on scales beyond the cell, any conduction by surface states or by a covering layer itself, collisions while an electron lingers at the face, and a thin film's own quantised bands. This method missed its lab check. The main method differed from 14 measured rises in resistivity of thin single-crystal films, of 6 elemental metals, by a factor of 1.8 on average (all too low), with a guessed roughness or cover and the other face diffuse. In the one magnet it was over fourfold too low. It differed from 12 measured effects of covering or roughening a face by a factor of 2.0 on average, and on differences between one metal's covers did hardly better than predicting none. Nearly all of those measurements are from one laboratory. No compound has a firm check. Earlier calculations of scattering at faces missed too. For adsorbates in eight small cells, a cutoff of 570 eV, a thicker slab and a denser self-consistent mesh each moved drift_lost by at most 1.5%, four times the summed k-points by at most 3% (but one bare face's by 7%), and a deeper and finer relaxation by at most 6%. Cells 1.5 times as wide moved it by at most 3% for four rough faces and by +13% for an oxidised one, and raised four lone adsorbates' cross-sections by 0 to 23%. A smearing of 0.2 eV can itself change a face's reflections. Quantum wave packets, in tight-binding models fitted to DFT, were run on wide unrelaxed films 4 to 10 nm thick, with a lifetime of 15 fs. Their rise over the bulk's resistivity was the following multiple of this model's for the same finite film: 1.07 to 1.4 for rough Cu(111) and Cu(100), 1.4 to 1.6 for rough Rh(111), 1.6 to 2.4 for rough Mo(100), 0.8 to 0.9 for flat Cu(111), 1.2 to 1.3 for flat Rh(111), and 1.6 to 1.9 for flat Mo(100). On flat Cu(100) they gave a rise of 2 to 4%, where this model gives under 0.5%."], "members": [{"member": "NiAl(100), ending in Al", "note": "It has one in each 131 Å².", "r²SCAN": 4.8, "PBEsol": 4.4, "LAK": 5.8}, {"member": "NiAl(110)", "note": "It has one in each 93 Å².", "r²SCAN": 20.1, "PBEsol": 19.9, "LAK": 19.8}, {"member": "NiAl(111), ending in Al", "note": "It has one in each 128 Å².", "r²SCAN": -5.6, "PBEsol": -6.0, "LAK": -4.8}], "agreement": {"margin": 1.5, "all methods": {"on_each_member's_sign": {"agree": 3, "disagree": 0}, "on_each_pair's_order": {"agree": 3, "disagree": 0}}, "PBEsol against r²SCAN": {"on_each_member's_sign": {"agree": 3, "disagree": 0}, "on_each_pair's_order": {"agree": 3, "disagree": 0}, "mean_difference": -0.333, "mean_absolute_difference_as_percent_of_the_mean_size": 3.3, "mean_absolute_difference_in_changes_between_members_as_percent_of_their_mean_size": 0.8}, "LAK against r²SCAN": {"on_each_member's_sign": {"agree": 3, "disagree": 0}, "on_each_pair's_order": {"agree": 3, "disagree": 0}, "mean_difference": 0.5, "mean_absolute_difference_as_percent_of_the_mean_size": 6.9, "mean_absolute_difference_in_changes_between_members_as_percent_of_their_mean_size": 5.1}}}, {"quantity": "the rise in resistivity times thickness for one defect on each nm², in µΩ cm nm", "methods_and_checks": ["Plane-wave PAW DFT in the DFT code gave the probabilities with which the face reflects each Bloch state at the Fermi level of a half-infinite crystal into each other one. Boltzmann's equation then gave what that costs a current along the face, with the crystal's own band velocities and one mean free path for all states. Nothing is fitted. Structures were relaxed in r²SCAN (with rVV10 under a sheet), in cells about 1 nm wide, but for steps and ordered layers. A learned potential first relaxed any defects and roughness, and annealed or melted any cover that was laid at random, which may have ordered. All methods share those structures. Faces and their endings were chosen by their geometry, and not by their energies. drift_lost is 0 for a face that keeps every electron's velocity along it, and 1 for a diffuse one, and it passes 1 where electrons are turned back. One minus it is the specularity that gives a thick film the same resistivity under Fuchs' boundary condition on this crystal's own Fermi surface. That isn't the one that the free-electron formula would fit, nor the share that keeps its wavevector. The added resistivity times the thickness is for one such face on a film that is much thicker than the mean free path, and doesn't depend on that path. Both are means over the current's directions in the face, unless one is named. A point defect's cross-section is the rise in drift_lost over the flat bare face's, times the area for each defect. The atoms are frozen. Left out are roughness on scales beyond the cell, any conduction by surface states or by a covering layer itself, collisions while an electron lingers at the face, and a thin film's own quantised bands. This method missed its lab check. The main method differed from 14 measured rises in resistivity of thin single-crystal films, of 6 elemental metals, by a factor of 1.8 on average (all too low), with a guessed roughness or cover and the other face diffuse. In the one magnet it was over fourfold too low. It differed from 12 measured effects of covering or roughening a face by a factor of 2.0 on average, and on differences between one metal's covers did hardly better than predicting none. Nearly all of those measurements are from one laboratory. No compound has a firm check. Earlier calculations of scattering at faces missed too. For adsorbates in eight small cells, a cutoff of 570 eV, a thicker slab and a denser self-consistent mesh each moved drift_lost by at most 1.5%, four times the summed k-points by at most 3% (but one bare face's by 7%), and a deeper and finer relaxation by at most 6%. Cells 1.5 times as wide moved it by at most 3% for four rough faces and by +13% for an oxidised one, and raised four lone adsorbates' cross-sections by 0 to 23%. A smearing of 0.2 eV can itself change a face's reflections. Quantum wave packets, in tight-binding models fitted to DFT, were run on wide unrelaxed films 4 to 10 nm thick, with a lifetime of 15 fs. Their rise over the bulk's resistivity was the following multiple of this model's for the same finite film: 1.07 to 1.4 for rough Cu(111) and Cu(100), 1.4 to 1.6 for rough Rh(111), 1.6 to 2.4 for rough Mo(100), 0.8 to 0.9 for flat Cu(111), 1.2 to 1.3 for flat Rh(111), and 1.6 to 1.9 for flat Mo(100). On flat Cu(100) they gave a rise of 2 to 4%, where this model gives under 0.5%."], "members": [{"member": "NiAl(100), ending in Al", "note": "It has one in each 131 Å².", "r²SCAN": 0.54, "PBEsol": 0.51, "LAK": 0.66}, {"member": "NiAl(110)", "note": "It has one in each 93 Å².", "r²SCAN": 2.78, "PBEsol": 2.73, "LAK": 2.76}, {"member": "NiAl(111), ending in Al", "note": "It has one in each 128 Å².", "r²SCAN": -0.88, "PBEsol": -0.94, "LAK": -0.77}], "agreement": {"margin": 0.2, "all methods": {"on_each_member's_sign": {"agree": 3, "disagree": 0}, "on_each_pair's_order": {"agree": 3, "disagree": 0}}, "PBEsol against r²SCAN": {"on_each_member's_sign": {"agree": 3, "disagree": 0}, "on_each_pair's_order": {"agree": 3, "disagree": 0}, "mean_difference": -0.0467, "mean_absolute_difference_as_percent_of_the_mean_size": 3.3, "mean_absolute_difference_in_changes_between_members_as_percent_of_their_mean_size": 0.8}, "LAK against r²SCAN": {"on_each_member's_sign": {"agree": 3, "disagree": 0}, "on_each_pair's_order": {"agree": 3, "disagree": 0}, "mean_difference": 0.07, "mean_absolute_difference_as_percent_of_the_mean_size": 6.0, "mean_absolute_difference_in_changes_between_members_as_percent_of_their_mean_size": 3.8}}}]}